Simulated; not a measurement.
{"formula": "BiB2O4F", "space_group": "P3_2", "property": "band gap", "method": {"name": "HSE06, without phonons or spin–orbit coupling, but for the values that name the coupling", "program": "dft", "known_error": "In our tests on 56 compounds of Tl, Pb or Bi, HSE06 without spin–orbit coupling missed the measured gap by 0.5 eV on average, and was usually too wide."}, "notes": ["The change that spin–orbit coupling makes to the gap is from HSE06 made self-consistent with it.", "In our tests on 16 gaps under 4 eV, HSE06 with the coupling was 0.2 eV narrower than measured on average, and it can be 1 eV narrower in an ionic crystal.", "Coordinates of k are in the reciprocal axes of the conventional cell."], "values": {"band_gap_eV": 5.95, "gap_type": "direct", "valence_top_at": "L", "conduction_bottom_at": "L", "least_direct_gap_eV": 5.95, "band_gap_with_spin_orbit_eV": 5.02, "gap_type_with_spin_orbit": "indirect, but nearly direct", "least_direct_gap_with_spin_orbit_eV": 5.04}, "measured": ["Measured: band gap 4.43 eV (powder, 295 K, UV-Vis diffuse reflectance)."], "structure": {"cell": {"a": 6.721, "c": 6.47}, "sites": [["Bi", "3a", 0.0392, 0.4332, 0], ["B", "3a", 0.0171, 0.3967, 0.4508], ["B", "3a", 0.0236, 0.9035, 0.0019], ["O", "3a", 0.0372, 0.0944, 0.886], ["O", "3a", 0.1491, 0.5915, 0.3148], ["O", "3a", 0.1531, 0.3528, 0.6006], ["O", "3a", 0.3113, 0.1093, 0.6408], ["F", "3a", 0.5766, 0.1439, 0.9029]], "relaxed_in": "r²SCAN", "starting_structure": "a measured one from the Crystallography Open Database"}, "ground_state": {"method": "r²SCAN", "program": "dft", "energy_above_hull_meV_per_atom": 0, "band_gap_eV": 4.96, "band_gap_with_spin_orbit_eV": 4.06, "magnetic_order": "none"}, "notes_on_the_results": {"notes": ["The conduction bands are as low at a point near k = (0.45, −0.37, 0.43), to within 0.01 eV."]}, "run_times": {"this_property": ["HSE06 single point with band energies, 2 runs (24 atoms, bands at 4 k-points): 46 s (18 k-points) and 1.7 min (3×3×3 k-mesh) on 16 vCPUs (AMD EPYC).", "HSE06+SOC single point with band energies (24 atoms, 18 k-points, bands at 4 k-points): 7.9 min on 16 vCPUs (AMD EPYC).", "Together these used 2.8 vCPU-hours."]}}